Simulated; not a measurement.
{"material": "amorphous P₁₃Te₇₆Se₁₁", "nominal_atomic_percent": {"P": 13.0, "Se": 11.0, "Te": 76.0}, "how_its_cells_were_made": "A learned potential (a NEP) cooled 6 melts of about 100 atoms (starting temperature 1200 K) at 0.7 to 2.1 K/ps, under 0.3 GPa, and another, PET-MAD, annealed them. VASP, in r²SCAN+rVV10 without spin, then relaxed each glass's atoms and volume at 0 K. The melts were cooled under a load, which was chosen to bring six trial glasses near their measured densities. So fast a quench leaves more disorder than a real glass has, and the composition may really crystallise or unmix.", "cell": "Number 1 of 6. One cell's values scatter about the glass's.", "atoms_in_the_cell": {"P": 12, "Se": 11, "Te": 74}, "structure": {"method": "A learned potential's quench, last relaxed in r²SCAN+rVV10 by our DFT code.", "cubic_cell_side_angstrom": 14.982, "positions_angstrom": {"P": [[12.73, 1.17, 6.38], [5.06, 10.28, 4.73], [3.0, 7.35, 8.87], [1.48, 7.48, 7.27], [2.05, 3.97, 8.22], [4.43, 2.62, 4.78], [0.47, 5.5, 7.66], [13.06, 7.95, 7.67], [11.64, 2.07, 8.1], [12.76, 4.97, 9.62], [12.34, 7.89, 4.18], [14.9, 5.68, 9.81]], "Se": [[3.55, 11.68, 3.68], [5.35, 8.91, 2.93], [6.77, 11.78, 4.46], [12.48, 4.17, 7.49], [0.05, 8.81, 8.51], [1.19, 3.86, 10.37], [4.54, 6.27, 7.63], [3.65, 9.55, 9.05], [13.38, 9.74, 4.85], [12.72, 13.95, 6.95], [11.96, 7.11, 9.54]], "Te": [[11.31, 4.21, 12.82], [11.87, 10.16, 7.44], [4.44, 11.65, 11.95], [10.84, 1.47, 4.66], [9.08, 4.93, 9.54], [1.55, 2.64, 2.54], [7.36, 8.87, 7.88], [13.21, 1.57, 9.99], [4.53, 5.04, 11.77], [2.37, 0.43, 11.62], [4.46, 12.88, 14.41], [8.39, 13.46, 12.26], [1.54, 8.45, 2.2], [0.66, 10.9, 11.66], [9.74, 14.21, 9.87], [10.86, 14.87, 0.52], [14.76, 13.33, 5.53], [7.78, 0.72, 8.44], [7.18, 12.35, 0.33], [14.41, 9.16, 0.23], [3.83, 2.65, 13.09], [10.27, 10.01, 9.78], [0.3, 13.33, 10.33], [1.74, 12.79, 8.07], [7.04, 5.27, 12.87], [13.45, 13.72, 2.95], [6.07, 12.89, 6.65], [4.09, 0.08, 4.43], [10.39, 12.14, 1.09], [11.58, 11.72, 11.53], [7.84, 2.26, 14.57], [14.35, 6.39, 4.05], [10.29, 6.48, 5.76], [7.44, 2.83, 10.2], [8.66, 8.55, 2.61], [8.04, 5.39, 7.02], [1.33, 10.41, 4.2], [5.32, 2.59, 7.13], [13.54, 14.1, 13.54], [5.81, 8.71, 10.22], [3.66, 8.42, 13.55], [0.59, 5.43, 13.54], [1.03, 2.04, 6.94], [9.32, 14.21, 5.06], [5.49, 3.44, 1.14], [9.36, 9.04, 5.25], [4.67, 14.02, 10.52], [13.72, 2.99, 1.2], [8.35, 9.34, 12.32], [1.09, 13.68, 2.0], [10.96, 3.26, 0.39], [1.41, 7.6, 12.12], [4.81, 0.28, 1.77], [3.11, 10.35, 0.52], [11.0, 1.66, 11.64], [3.28, 0.51, 7.6], [12.88, 9.47, 12.53], [6.45, 0.45, 12.59], [6.9, 9.69, 14.65], [0.66, 12.32, 14.27], [8.46, 0.64, 1.77], [2.24, 0.86, 0.39], [3.7, 5.97, 5.16], [10.48, 7.99, 13.44], [6.1, 6.63, 3.97], [11.4, 8.43, 1.86], [13.24, 3.88, 3.84], [6.66, 3.15, 3.83], [10.93, 12.25, 3.86], [8.01, 11.6, 8.22], [2.97, 4.87, 1.92], [14.82, 1.55, 13.37], [6.52, 6.04, 0.52], [13.46, 6.59, 0.1]]}}, "density": {"method": "The volume that VASP's r²SCAN+rVV10 gave after the learned potential's quench.", "known_error": "It was about 4% under the measured density in 32 chalcogenide glasses and films.", "g_per_cm3": 5.28}, "thermal_conductivity": {"method": "Calculated by the harmonic theory of Allen and Feldman, in r²SCAN+rVV10 without spin, by our plane-wave PAW DFT code. That relaxed the cell's atoms again at its volume, to 0.003 eV/Å, and found its force constants by perturbation theory, at 300 eV and Γ. They were interpolated to 4×4×4 wavevectors, with the long-ranged forces of the Born charges. A mode's diffusivity sums its couplings to the others by the heat flux, and we gave that sum's delta function a Gaussian's standard deviation of 0.28 meV, which is four spacings of the lower half of the modes. The modes have Bose–Einstein statistics, and the structure is frozen at every temperature. Anharmonicity, the long free paths of sound waves, any electrons' heat and a film's interfaces are left out.", "known_error": "It usually reads low, and it failed its check on changes. For about 35 chalcogenide glasses and films at room temperature, it gave a median of about 0.75 of the measured value, and 0.6 to 1.15 for eight in ten. Most bulk selenides read about 0.7, as did Ge₂Sb₂Te₅, the best-measured film, while one laboratory's films and two Te-rich glasses mostly read high. It followed the changes among bulk Ge–Ga–Se glasses, but among like tellurides it did worse than assuming none. Other temperatures are unchecked, and many such glasses soften or crystallise below 600 K.", "at_300_k_w_per_m_k": 0.13, "along_x_y_and_z_at_300_k_w_per_m_k": [0.145, 0.114, 0.13], "by_temperature_w_per_m_k": {"100 K": 0.123, "150 K": 0.127, "200 K": 0.128, "250 K": 0.129, "300 K": 0.13, "400 K": 0.13, "500 K": 0.13, "600 K": 0.13}}, "dielectric_response": {"method": "Perturbation theory in r²SCAN+rVV10 by our DFT code, on one shifted k-point, with the ions' part from the harmonic modes at Γ. One soft mode can dominate that part in a cell.", "known_error": "These weren't checked against measurements, and defect levels in a quenched cell's gap can inflate them. In 99 chalcogenide cells the electronic constant was a median 6% above that of a method in VASP, and the static one 9%. In this cell, the program warned that the k-points may be too few for this response.", "electronic_dielectric_constant": 19.1, "static_dielectric_constant": 33.8, "mean_born_charges_e": {"P": 0.88, "Se": -1.55, "Te": 0.09}}, "notes_on_the_results": {"remarks": ["1 of the 6 melts showed Bragg peaks at first, and ended amorphous only when cooled again, faster."]}, "run_times": ["r²SCAN+rVV10 relaxation, perturbation theory with a field and Allen–Feldman sums in our DFT code (97 atoms): 1,134 s on 16 vCPUs (AMD EPYC)."]}